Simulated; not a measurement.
{"formula": "InSiP3", "space_group": "Pnma", "property": "point defect", "of": {"defect": "O on P's site", "site": ["P", "4c", 0.1296, 0.25, 0.1011]}, "method": {"name": "HSE06 supercell at one k-point, with the atoms held where r²SCAN left them after a search in PBEsol, and corrected for its size", "program": "VASP 6.6.1, with our DFT code for the band gap and the permittivities, and pydefect 0.10.1 for the correction"}, "notes": ["Charges from +1 to −1 were calculated, in a supercell of 80 atoms whose images lie 12.2 Å apart. There, at one mean-value k-point, away from Γ, VASP relaxed twelve defect structures with PBEsol, and then, with r²SCAN, the best at each charge that the defect held. A relaxation stops, often at its first step in the second functional, once it is predicted to gain under 4 meV more in the first or 8 meV in the second, and that gain is counted. One that runs out of steps may have up to 50 meV left. The size correction (after Kumagai and Oba) uses a static permittivity of 19 to 27 by axis. Of two sites it is on the one that is lowest at a charge of +1, by 0.66 eV in PBEsol. Its other charges were started only there, and on another site its levels may differ.", "Only the nearest neighbours are listed, so longer bonds may be left out.", "A shallow level's depth isn't the hybrid's own, since the model takes its mass and permittivity from the study in r²SCAN."], "caution": "Some of these results are doubtful; see the notes after them.", "values": {"host_band_gap_eV": 0.51, "stable_charges": [1, 0], "transition_levels": [{"charges": "+1/0", "above_valence_band_eV": 0.49, "below_conduction_band_eV": 0.01, "kind": "shallow donor"}]}, "structure": {"cell": {"a": 6.124, "b": 10.182, "c": 6.58}, "sites": [["In", "4a", 0, 0, 0], ["Si", "4c", 0.0005, 0.25, 0.4199], ["P", "4c", 0.1296, 0.25, 0.1011], ["P", "8d", 0.0968, 0.0665, 0.5927]], "relaxed_in": "r²SCAN", "starting_structure": "a calculated one from the Alexandria database"}, "ground_state": {"method": "r²SCAN", "program": "our DFT code", "energy_above_hull_meV_per_atom": 19, "magnetic_order": "none"}, "notes_on_the_results": {"notes": ["VASP then ran HSE06 on three of the defect's structures and on the perfect cell, with the atoms held. Those are the states that were stable in r²SCAN or might become so, and the hybrid hasn't tested any other charge. The valence-band top is the perfect cell's highest level, moved by r²SCAN's step from its k-point to the true top, and the gap of 0.5 eV is HSE06's by our DFT code.", "As the Fermi level rises through the gap, the defect's charge goes from +1 to 0. (+1/0) is shallow: no deeper state of its electron was found, and a hydrogen-like model with a calculated band mass of 0.41 free-electron masses binds it by roughly 0.01 eV. No negative state was found to be stable in the gap (though the crossing (+1/−1) lies only 0.14 eV inside the conduction band).", "Counting from the valence-band top, the study from r²SCAN's energies, in the same gap, has (+1/0) shallow, about 0.01 eV from the conduction-band bottom by a hydrogen-like model.", "At a charge of +1, it has 2 Si at 1.71 Å, where P had 2 Si at 2.24 to 2.28 Å, and lies 0.7 Å off the site.", "In HSE06 some of the charge is in a band at a charge of 0, so that state is left out.", "These further numbers aren't settled. A state at a charge of 0 isn't counted, since some of the charge is in a band. If it is counted, then by HSE06's own states, at +1, 0 and −1, (+1/0) lies 0.12 eV inside the conduction band. The energy of so spread an electron depends on the cell. At its one k-point, the perfect crystal's lowest empty level lies 0.33 eV above the conduction-band bottom, and the electron gains up to 0.08 eV by exchange with itself.", "The remaining notes are on the crystal's structure and ground state.", "In r²SCAN, a gap as narrow as this crystal's is often half the real one, or less."], "on_the_method": {"known_error": "Twenty donors' levels were 0.13 eV from measured ones on average, but the eight deeper than 0.1 eV were 0.3 off and the worst 1.2."}}, "run_times": {"this_property": ["Our DFT code, r²SCAN single point (20 atoms, 24 k-points): 14 s on 4 vCPUs (Intel Xeon).", "Our DFT code, HSE06 single point with band energies, 3 runs (20 atoms, 54 k-points): from 1.9 min (bands at 2 k-points) to 6.5 min (bands at 14 k-points) on 32 vCPUs (Intel Xeon), summing to 13 min.", "Our DFT code, r²SCAN single point with band energies (20 atoms, 75 k-points, bands at 4 k-points): 19 s on 4 vCPUs (Intel Xeon).", "Our DFT code, r²SCAN DFPT Γ-point phonons, permittivity and Born charges with their ground state (20 atoms, 90 k-points, 360-point k-mesh for the density and further k-points of its own for the field's response): 3.6 min on 16 vCPUs (Intel Xeon).", "pydefect, finite-size charge corrections, 13 runs: 2 s each on 4 vCPUs, summing to 26 s.", "Its runs, timed or not, include those on the perfect crystal, and the semilocal search for the defect's structures."]}}